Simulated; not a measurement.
{"formula": "Sr2CaMoN4", "space_group": "Pmn2_1", "property": "spin–orbit splittings at the band edges", "method": {"name": "r²SCAN with spin–orbit coupling", "program": "dft", "known_error": "In our tests on 11 semiconductors with no atom heavier than tellurium, r²SCAN's split-off energies were typically 5% under the measured ones (in Carrier and Wei, arXiv:cond-mat/0403409), while its gaps are usually too narrow, and its spin splittings have had only one test against measurement (Sakano et al., arXiv:1205.3005)."}, "notes": ["The bands, and so the gap, were made self-consistent with spin–orbit coupling, with no atom moved.", "Coordinates of k are in the reciprocal axes of the conventional cell.", "The remaining notes are on the crystal's structure and ground state.", "The gap in r²SCAN is typically 20 to 30% too narrow, by our tests."], "structure": {"cell": {"a": 7.679, "b": 6.891, "c": 5.567}, "sites": [["Sr", "4b", 0.2437, 0.1753, 0], ["Ca", "2a", 0, 0.3581, 0.4923], ["Mo", "2a", 0, 0.6703, 0.9641], ["N", "2a", 0, 0.411, 0.0662], ["N", "2a", 0, 0.6623, 0.6357], ["N", "4b", 0.2098, 0.8035, 0.0379]], "relaxed_in": "r²SCAN", "starting_structure": "a calculated one from the Alexandria database"}, "values": {"r²SCAN_gap_without_the_coupling_eV": 2.44, "r²SCAN_gap_with_the_coupling_eV": 2.44, "valence_top_at": "zone-boundary point k = (0, 0.5, 0)", "conduction_bottom_at": "near k = (0, 0.29, 0)", "valence_spin_splitting_meV": 0, "valence_spin_splitting_coefficient_α_eV_Å": "under 0.05", "conduction_spin_splitting_meV": 1}, "ground_state": {"method": "r²SCAN", "program": "dft", "energy_above_hull_meV_per_atom": 67, "magnetic_order": "none"}, "notes_on_the_results": {"notes": ["Without the coupling, neither edge is a threefold level that lies clear of the other bands, so no split-off energy is given.", "Spins at the valence edge: the band's two branches lie within 1 meV of each other. Near the zone-boundary point k = (0, 0.5, 0) they have no splitting that is linear in k, or one with a coefficient under 0.05 eV Å. The fit gives about 0.015, which is too small to be resolved here.", "Spins at the conduction edge: the band's two branches lie 1.3 meV apart. The edge lies 0.190 Å⁻¹ from the zone-boundary point k = (0, 0.5, 0), where time reversal makes them meet, and 22 meV lower than the band there. That is more than the splitting, so the edge has been moved by something else, and no linear coefficient describes it."]}, "run_times": {"this_property": ["r²SCAN+SOC single point with band energies (16 atoms, 36 k-points, with a search for the band edges over many further k-points): 73 s on 16 vCPUs (AMD EPYC)."]}}